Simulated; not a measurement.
{"formula": "Rb2ZnH4", "space_group": "Pnma", "property": "point defect", "of": {"defect": "interstitial Li"}, "method": {"name": "HSE06 supercell at one k-point, with the atoms held where r²SCAN left them after a search in PBEsol, and corrected for its size", "program": "VASP 6.6.1, with our DFT code for the band gap and the permittivities, and pydefect 0.10.1 for the correction"}, "notes": ["Charges from +1 to −1 were calculated, in a supercell of 56 atoms whose images lie 10.1 Å apart. There, at one mean-value k-point, away from Γ, VASP relaxed seven defect structures with PBEsol, and then, with r²SCAN, the best at each charge that the defect held. A relaxation stops, often at its first step in the second functional, once it is predicted to gain under 4 meV more in the first or 8 meV in the second, and that gain is counted. One that runs out of steps may have up to 50 meV left. The size correction (after Kumagai and Oba) uses a static permittivity of 6.5 to 7.2 by axis.", "Only its likeliest places were calculated, so a lower one may have been missed. Only the nearest neighbours are listed, so longer bonds may be left out.", "The remaining notes are on the crystal's structure and ground state.", "The gap in r²SCAN is typically 20 to 30% too narrow, by our tests."], "caution": "Some of these results are doubtful; see the notes after them.", "values": {"host_band_gap_eV": 5.19, "stable_charges": [1, 0], "transition_levels": [{"charges": "+1/0", "above_valence_band_eV": 4.16, "below_conduction_band_eV": 1.03}]}, "structure": {"cell": {"a": 8.142, "b": 5.997, "c": 10.55}, "sites": [["Rb", "4c", 0.0172, 0.25, 0.185], ["Rb", "4c", 0.3407, 0.25, 0.9045], ["Zn", "4c", 0.2578, 0.25, 0.5825], ["H", "4c", 0.1949, 0.25, 0.4337], ["H", "4c", 0.459, 0.25, 0.5937], ["H", "8d", 0.1835, 0.0261, 0.652]], "relaxed_in": "r²SCAN", "starting_structure": "a calculated one from the Materials Project"}, "ground_state": {"method": "r²SCAN", "program": "our DFT code", "energy_above_hull_meV_per_atom": 0, "magnetic_order": "none"}, "notes_on_the_results": {"notes": ["VASP then ran HSE06 on three of the defect's structures and on the perfect cell, with the atoms held. Those are the states that were stable in r²SCAN or might become so, and the hybrid hasn't tested any other charge. The valence-band top is the perfect cell's highest level, moved by r²SCAN's step from its k-point to the true top, and the gap of 5.2 eV is HSE06's by our DFT code.", "As the Fermi level rises through the gap, the defect's charge goes from +1 to 0. (+1/0) lies 4.16 eV above the valence-band top and 1.03 eV below the conduction-band bottom. No negative state was found to be stable in the gap (though the crossing (0/−1) lies only 0.16 eV inside the conduction band).", "Counting from the valence-band top, the study from r²SCAN's energies, in the same gap, has (+1/0) at 4.17 eV.", "At a charge of +1, it has 4 H at 1.91 to 1.98 Å. At a charge of 0, with one unpaired electron and 54% of the atoms' spin on one Rb and one Li, it has 3 H at 1.78 to 1.89 Å, and one Rb atom has moved 0.8 Å away from it.", "HSE06 often makes so wide a gap too narrow, by a few tenths of an eV or, in the widest, by over 2 eV, so levels may lie further from one edge or both than is given, and one just inside the true gap may be missed."], "on_the_method": {"known_error": "This sort of defect wasn't checked systematically, but donors' levels deeper than 0.1 eV were 0.3 eV from measured ones on average, and anion vacancies' 0.5 eV."}}, "run_times": {"this_property": ["Our DFT code, r²SCAN single point (28 atoms, 24 k-points): 13 s on 4 vCPUs (AMD EPYC).", "Our DFT code, HSE06 single point with band energies (28 atoms, 18 k-points, bands at 4 k-points): 2.6 min on 16 vCPUs (AMD EPYC).", "Our DFT code, r²SCAN single point with band energies (28 atoms, 54 k-points, bands at 4 k-points): 7 s on 16 vCPUs (AMD EPYC).", "Our DFT code, r²SCAN DFPT Γ-point phonons, permittivity and Born charges with their ground state (28 atoms, 24 k-points, further k-points of its own for the field's response): 58 s on 16 vCPUs (AMD EPYC).", "pydefect, finite-size charge corrections, 9 runs: 2 s each on 4 vCPUs, summing to 18 s.", "Its runs, timed or not, include those on the perfect crystal, and the semilocal search for the defect's structures."]}}